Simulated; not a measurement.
{"formula": "MgZn4Ga4", "space_group": "I4/mmm", "property": "relaxed structure and formation energy", "method": {"name": "r²SCAN", "program": "dft", "known_error": "On alloys and other crystals with few anions or none in our tests, it missed measured formation enthalpies by 0.05 eV per atom and volumes by 1.5% on average. Its competing phases and elements may have used any of our builds. Put on one zero, their energies agreed within 0.13 meV per atom in nine of ten, but about one magnetic run in fifty ended in another state."}, "notes": ["A learned potential took the relaxation's first steps, and DFT finished it. No distortion of lower symmetry was looked for, except any that an order of spins or orbitals brings, so the crystal may be unstable against one.", "The hull is built from a list of measured and predicted phases of these elements, in the same method. Most of those were relaxed by a learned potential and then loosely by DFT, which in a few left the potential's cell as it was.", "The states at the Fermi level are averaged over about 0.1 eV.", "The formation energy is relative to hcp Mg, hcp Zn and α-Ga.", "Our list of phases has no other structure of this formula, so none was compared."], "values": {"formation_energy_eV_per_atom": 0.039, "energy_above_hull_meV_per_atom": 98, "cohesive_energy_eV_per_atom": 2.07, "band_gap_eV": 0.0, "states_at_fermi_level_per_eV_per_atom": 0.31, "unenhanced_sommerfeld_coefficient_mJ_per_K2_per_mol_of_atoms": 0.74, "density_g_per_cm3": 6.4, "volume_Å3_per_atom": 16.28, "magnetic_order": "none", "dimensions_of_bonding": 3, "is_polar": false, "nearest_neighbours_Å": {"Zn–Zn": 2.69, "Ga–Ga": 2.73, "Mg–Ga": 2.89}, "neighbours": {"Mg": "8 Ga at 2.89 Å and 4 Zn at 2.95 Å [cuboctahedron]", "Zn": "5 Zn (1 at 2.69 and 4 at 2.75 Å), 6 Ga (2 at 2.82 and 4 at 2.88 Å) and 1 Mg at 2.95 Å [cuboctahedron]", "Ga": "4 Ga (2 at 2.73 and 2 at 2.97 Å), 6 Zn (2 at 2.82 and 4 at 2.88 Å) and 2 Mg at 2.89 Å [cuboctahedron]"}, "shortest_distances_of_other_pairs_Å": {"Mg–Mg": 3.96}, "lowest_mixture_of_other_formulas": [{"formula": "Mg2Zn11", "space_group": "Pm-3", "share_of_atoms": 0.525, "formation_energy_eV_per_atom": -0.084, "structure_is_from": "the Materials Project"}, {"formula": "Ga", "share_of_atoms": 0.369}, {"formula": "Mg2Ga5", "space_group": "I4/mmm", "share_of_atoms": 0.106, "formation_energy_eV_per_atom": -0.137, "structure_is_from": "the Materials Project"}], "energy_above_that_mixture_meV_per_atom": 98}, "structure": {"cell": {"a": 8.599, "c": 3.964}, "sites": [["Mg", "2a", 0, 0, 0], ["Zn", "8i", 0.3435, 0, 0], ["Ga", "8h", 0.3274, 0.3274, 0]], "relaxed_in": "r²SCAN", "before_relaxation": {"source": "a calculated one from the Alexandria database", "space_group": "I4/mmm", "cell": {"a": 8.851, "c": 3.947}, "sites": [["Mg", "2a", 0, 0, 0], ["Zn", "8i", 0.3416, 0, 0], ["Ga", "8h", 0.3286, 0.3286, 0]]}}, "notes_on_the_results": {"notes": ["No lower state came from starting with parallel spins."]}, "run_times": {"relaxation_and_ground_state": ["The learned potential PET-MAD, first guess at the structure, which DFT may not use (9 atoms): 13 s on 4 vCPUs (AMD EPYC).", "r²SCAN single point, 5 runs (9 atoms): from 6 s (192 k-points, light settings) to 12 s (648 k-points) on 4 vCPUs (AMD EPYC), summing to 48 s.", "r²SCAN relaxation, 2 runs (9 atoms): 9 s (320 k-points, 7 steps) and 12 s (648 k-points, 5 steps) on 16 vCPUs (AMD EPYC).", "r²SCAN single point with band energies (9 atoms, 320 k-points, bands at 150 k-points): 8 s on 16 vCPUs (AMD EPYC).", "Together these used 12 vCPU-minutes."]}}